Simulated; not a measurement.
{"formula": "La2Hf2O5S2", "space_group": "I4/mmm", "property": "lattice thermal conductivity", "of": {"temperature_K": 600}, "method": {"name": "the phonons' Boltzmann equation with three-phonon, four-phonon and isotope scattering, and wave-like tunnelling between branches, on forces from r²SCAN", "program": "The DFT code, phono3py 4.13 and FourPhonon 1.3, with our own scripts for the force constants", "known_error": "In our test of r²SCAN near 300 K on 44 crystals that are bonded in three dimensions, it lay typically 13% above single crystals' measured values and 50% above polycrystals', and one in ten was off by a factor of 2."}, "notes": ["The crystal is taken as perfectly ordered, and any mixing of its elements on one kind of site, as in a solid solution, would usually lower the conductivity, and greatly if their masses differ widely.", "The conductivity is a mean over directions, for the perfect lattice as it is at 0 K, whether or not that survives to this temperature.", "The force constants were fitted to the forces in 80 randomly displaced supercells, with Born charges found by perturbation theory with r²SCAN.", "The strongest bonds set the cubic forces' share, which says little of a loosely held atom.", "The carriers' medians are weighted by the heat that each mode carries, and that of the free path needn't be the product of the other two. These medians follow whichever modes still carry the heat, so more scattering can raise them.", "The carriers' speed along a direction is only its part that way, and the figures that name no direction are of the mean.", "Branches are counted from the lowest at each wavevector.", "The phonons' mesh has 726 wavevectors, and a listed mode's share of the heat is that of all its equivalent wavevectors together. The modes nearest Γ also stand for the longer waves that the mesh misses, so their shares, and those of the lowest frequencies, depend on the mesh.", "Tunnelling between branches is in the conductivity, and is left out of the shares of the heat and of the medians.", "Wavevectors q are in the reciprocal axes of the conventional cell.", "The values leave out spin–orbit coupling.", "The remaining notes are on the crystal's structure and ground state.", "The gap in r²SCAN is typically 20 to 30% too narrow, by our tests."], "caution": "Some of these results are doubtful; see the notes after them.", "values": {"conductivity_W_per_m_K": 4.6, "conductivity_by_axis_W_per_m_K": {"a": 5.7, "b": 5.7, "c": 2.5}, "isotopically_pure_conductivity_W_per_m_K": 4.6, "conductivity_in_100_nm_grains_W_per_m_K": 3.4, "conductivity_by_axis_within_one_100_nm_grain_W_per_m_K": {"a": 4.4, "b": 4.4, "c": 1.5}, "frequency_below_which_heat_is_carried_in_100_nm_grains_cm-1": {"50%": 75, "90%": 310}, "percent_of_heat_by_the_lowest_three_branches_in_100_nm_grains": 48, "lattice_thermal_diffusivity_mm2_per_s": 2.1, "isochoric_heat_capacity_MJ_per_m3_K": 2.21, "heat_carriers": {"median_free_path_nm": 27, "median_speed_km_per_s": 2.6, "median_lifetime_ps": 9.2, "percent_of_heat_capacity_that_carries_half_the_heat": 1.4}, "heat_carriers_along_the_best_direction": {"median_speed_km_per_s": 2.2, "median_lifetime_ps": 7.8, "percent_of_heat_capacity_that_carries_half_the_heat": 0.98}, "heat_carriers_along_the_worst_direction": {"median_speed_km_per_s": 2.0, "median_lifetime_ps": 23, "percent_of_heat_capacity_that_carries_half_the_heat": 0.12}, "frequency_below_which_heat_is_carried_cm-1": {"50%": 61, "90%": 256}, "percent_of_heat_by_frequency_cm-1": {"0 to 50": 38, "50 to 100": 36, "100 to 150": 10, "150 to 200": 4, "200 to 250": 2, "250 to 300": 2, "300 to 350": 3, "350 to 400": 2, "over 400": 3}, "percent_of_heat_by_branch": {"1": 21, "2": 22, "3": 17, "4": 9, "5": 9, "6": 2, "7 to 33": 21}, "modes_that_carry_the_most_heat": [{"branch": 3, "at": "q = (1/11, 0, 1/3)", "equivalent_wavevectors": 8, "frequency_cm-1": 49, "speed_km_per_s": 5.4, "lifetime_ps": 14, "percent_of_heat": 3.9}, {"branch": 3, "at": "q = (1/11, 0, 0)", "equivalent_wavevectors": 4, "frequency_cm-1": 44, "speed_km_per_s": 5.6, "lifetime_ps": 19, "percent_of_heat": 3.5}, {"branch": 1, "at": "q = (1/11, 0, 0)", "equivalent_wavevectors": 4, "frequency_cm-1": 20, "speed_km_per_s": 2.8, "lifetime_ps": 68, "percent_of_heat": 3.1}, {"branch": 2, "at": "q = (0, 0, 1/3)", "equivalent_wavevectors": 2, "frequency_cm-1": 11, "speed_km_per_s": 2.3, "lifetime_ps": 340, "percent_of_heat": 2.7}, {"branch": 1, "at": "q = (0, 0, 1/3)", "equivalent_wavevectors": 2, "frequency_cm-1": 11, "speed_km_per_s": 2.3, "lifetime_ps": 340, "percent_of_heat": 2.7}, {"branch": 2, "at": "q = (1/11, 0, 1/3)", "equivalent_wavevectors": 8, "frequency_cm-1": 29, "speed_km_per_s": 3.3, "lifetime_ps": 23, "percent_of_heat": 2.4}, {"branch": 2, "at": "q = (1/11, 1/11, 1/3)", "equivalent_wavevectors": 8, "frequency_cm-1": 39, "speed_km_per_s": 3.2, "lifetime_ps": 26, "percent_of_heat": 2.2}, {"branch": 1, "at": "q = (1/11, 0, 1/3)", "equivalent_wavevectors": 8, "frequency_cm-1": 24, "speed_km_per_s": 2.7, "lifetime_ps": 25, "percent_of_heat": 1.8}], "heat_capacity_weighted_anharmonic_linewidth_percent_of_frequency": 3.9, "cubic_forces_at_classical_thermal_displacements_percent_of_harmonic": 21, "four_phonon_percent_of_heat_carrying_phonons_scattering": 10, "tunnelling_percent_of_conductivity": 7}, "structure": {"cell": {"a": 4.028, "c": 24.096}, "sites": [["La", "4e", 0, 0, 0.33], ["Hf", "4e", 0, 0, 0.0803], ["O", "2a", 0, 0, 0], ["O", "8g", 0, 0.5, 0.1019], ["S", "4e", 0, 0, 0.204]], "relaxed_in": "r²SCAN", "starting_structure": "a calculated one, made by putting other elements into a structure from the Materials Project or the Crystallography Open Database and relaxing it with the learned potential PET-OMat"}, "ground_state": {"method": "r²SCAN", "program": "dft", "energy_above_hull_meV_per_atom": 0, "magnetic_order": "none"}, "notes_on_the_results": {"notes": ["The conductivity would be 11% higher without four-phonon scattering, and unchanged in the relaxation-time approximation.", "Our own correction for the longest sound waves, which phono3py's mesh samples poorly, gives 10% of the conductivity.", "The grains' walls are taken to scatter every phonon. The conductivity in grains includes 0.35 W/(m K) of tunnelling, which was calculated again with the walls' scattering added to the modes' widths. The values by axis within one grain include tunnelling.", "Tunnelling isn't calculated again for the mean values without four-phonon scattering and with one isotope of each element, but is held at 0.35 W/(m K).", "By the fitted force constants, the lowest optical mode at Γ is 48 cm⁻¹, moving the atoms mostly perpendicular to c, with 51% of its kinetic energy on Hf and 36% on La; and the lowest mode of the waves that double the cell, at the zone-boundary point q = (0, 0, 1), is 27 cm⁻¹, moving the atoms mostly perpendicular to c, with 42% of its kinetic energy on Hf and 40% on La. Under 40 cm⁻¹ the fit can be off by tens of cm⁻¹, and can hide a weak instability. A mode can be low because its atoms are heavy, so these shares needn't show which atom is held most loosely.", "A separate calculation of its harmonic spectrum, by frozen waves, found no imaginary mode at its own wavevectors."]}, "run_times": {"this_property": ["Drawing of randomly displaced supercells: 1 s on 4 vCPUs (Intel Xeon).", "r²SCAN single point, 82 runs: from 15 s (33 atoms, 3 k-points) to 47 s (55 atoms, 4 k-points) on 4 vCPUs, summing to 40 min.", "r²SCAN single point, 2 runs (55 atoms, 2×2×2 k-mesh): 16 to 17 s each on 16 vCPUs (AMD EPYC).", "r²SCAN DFPT permittivity and Born charges with their ground state (11 atoms, 100 k-points, further k-points of its own for the field's response): 13 s on 16 vCPUs (AMD EPYC).", "phono3py and FourPhonon, phonon Boltzmann transport with three-phonon scattering and randomly sampled four-phonon processes, after a fit of force constants to given forces (11 atoms, 726 three-phonon q-points): 3.0 min on 16 vCPUs (Intel Xeon).", "Together these used 3.6 vCPU-hours."]}}